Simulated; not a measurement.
{"formula": "Zr4N3S", "space_group": "P6_3/mmc", "property": "optical response and colour of a metal", "method": {"name": "r²SCAN", "program": "dft", "known_error": "In our tests on 21 metals, its reflectance near 633 nm missed the measured one by 4 percentage points in the median, but by 19 to 28 in copper, TiN and AuAl₂, and in an earlier test by 38 in VN."}, "notes": ["The spectrum is that of independent particles, without local fields or spin–orbit coupling. The free electrons' damping isn't calculated, but taken as 0.1 eV. The transitions between bands are smeared by 0.1 eV, and their lifetimes, which would smooth peaks and dips, are left out.", "A reflectance is a flat surface's at normal incidence, and the colour is that of its mirror reflection in daylight. They and ε are means over polarisations. The film is free-standing and has that mean ε, and the sunlight is AM1.5G. The sphere is far smaller than the wavelength, and a value for a range is a mean over photon energy.", "The lowest plasmon is taken as the first energy at which ε₁ rises through zero with an ε₂ under 2, or under 5 if that zero is sharp. The strongest peak of energy loss can lie far higher. Over 8 eV ε₁ often grazes zero, so the plasmon can be many eV wide, and another zero could have counted. Its energy hasn't been tested against measurement."], "values": {"unscreened_plasma_energy_of_free_electrons_eV": 4.38, "least_unscreened_plasma_energy_over_polarisations_eV": 3.01, "polarisation_of_plasmon_and_onset": "across c", "lowest_plasmon_eV": 15.76, "interband_onset_eV": null, "reflectance_percent": {"450 nm": 69, "550 nm": 76, "633 nm": 71, "650 nm": 72}, "permittivity_at_633_nm": {"ε1": -12, "ε2": 25}, "interband_ε2": {"0.5 eV": 58, "0.75 eV": 31, "1 eV": 33, "1.25 eV": 53, "1.5 eV": 33, "2 eV": 25, "3 eV": 3.7, "5 eV": 5.3}, "plasmonic_quality_−ε1/ε2_at_633_nm": 0.48, "colour_CIELAB": {"L*": 89, "a*": -5, "b*": 4, "C*": 7}, "sunlight_absorbed_by_an_opaque_piece_percent": 31, "daylight_through_a_10_nm_film_percent": 23, "width_of_hyperbolic_range_eV": 0.0, "absorption_of_a_small_sphere_in_water_um2_per_um3": {"400 to 700 nm": 28, "700 to 1350 nm": 3.2}, "mean_interband_ε2_from_800_to_2500_nm": 40}, "structure": {"cell": {"a": 3.309, "c": 22.656}, "sites": [["Zr", "4e", 0, 0, 0.1693], ["Zr", "4f", "1/3", "2/3", 0.0595], ["N", "2a", 0, 0, 0], ["N", "4f", "1/3", "2/3", 0.6133], ["S", "2c", "1/3", "2/3", 0.25]], "relaxed_in": "r²SCAN", "starting_structure": "a calculated one from the Open Quantum Materials Database"}, "ground_state": {"method": "r²SCAN", "program": "dft", "energy_above_hull_meV_per_atom": 63, "magnetic_order": "none"}, "notes_on_the_results": {"notes": ["The free electrons' plasma energy is 4.38 eV (4.9 across c and 3.0 along c). The plasmon is given for light polarised across c, where the crystal conducts best. That polarisation's ε₁ first rises through zero at 0.94 eV, but with an ε₂ of 35 that is too damped to count as a plasmon. The lowest zero that is sharp, or has little loss, is the plasmon at 15.76 eV. By axis, the lowest plasmons are: none under 8 eV (a zero at 0.94 eV is too damped) across c and 3.65 eV (a zero at 0.88 eV is too damped) along c.", "Up to 8 eV, the mean ε₂ of the transitions between bands has a local peak of 54 at 1.2 eV. For light polarised across c, the ε₂ of the transitions between bands is already over 1 at 0.3 eV, the lowest energy that is looked at, so no onset is given. A clear window, in which it stays under 1 just above the plasmon, is looked for only where the plasmon lies under 5 eV.", "At 633 nm, depending on the polarisation, it reflects 73% across c and 69% along c, a contrast of 4 points.", "Between 0.5 and 5 eV, a small sphere of it in water absorbs with its most prominent peak at 3.20 eV, where its cross-section for each volume is 92 μm² per μm³ and ε is −3.8 + 3.1i for the polarisation that absorbs most. The sphere's plasmon needs ε₁ near −3.5 and a small ε₂.", "From 1.19 eV to 1.89 eV, ε₁ is negative for one polarisation and positive for another, and that is the widest of several such stretches. But to count as hyperbolic it has to be larger in size than ε₂ in both, and no such range is 0.05 eV wide. Within that stretch it comes nearest at 1.28 eV, where ε is −18 + 61i across c and 11 + 38i along c."]}, "run_times": {"this_property": ["r²SCAN single point with independent-particle optics (16 atoms, 338 k-points, 180 bands, k·p interpolation between the k-points): 2.2 min on 4 vCPUs (AMD EPYC)."]}}